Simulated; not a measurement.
{"material": "amorphous SiO₂/largely crystalline HfO₂ with an oxide layer of 50% Ca and 50% Dy", "family": "dipole layers between amorphous silica and largely crystalline hafnia", "design": {"dopant": "Ca", "codopant": "Dy", "share": 50}, "added_cations_1e14_per_cm2": {"Ca": 3.63, "Dy": 3.63}, "method": "Learned potentials made this structure. NEP89 quenched the two films, and PET-MAD relaxed them, and then, with every mass set to 25 u, melted the middle of the stack at 5000 K, held it at 3200 K for 4.5 ps, cooled it to 1400 K in 9 ps and then to 100 K, and relaxed it. r²SCAN in our DFT code at 500 eV (PAW, Γ point, dipole correction) then relaxed it for up to 12 steps, towards 0.12 eV/Å. Atoms tagged 0 stayed where the potentials put them, and those tagged 2 moved as one body. The undoped stacks' and crystalline oxides' values were calculated beforehand in our DFT code, with the same PAW files. A threshold shift is the vacuum step of a blank, which is the same stack with a layer of HfO₂, less this stack's. The learned potential is poor for open 4f shells, so it melted Y in place of Dy, and only the DFT relaxation tells the two apart. There Dy is trivalent, with its 4f electrons held in the core, so their levels are left out of the gap.", "check_against_measurements": "This method missed its check: for six elements, differences between mean shifts were 0.32 V off, where 0.25 was allowed and predicting no change gives 0.44. That supports a large change's direction, and not its size. The other quantities are unchecked. No measured shift was compared for Ca. Measured with Dy alone, in other stacks: about −0.25 V from a 1 nm cap, of which an unknown share reached the interface (Van Elshocht et al., Journal of Vacuum Science and Technology B 27, 209, 2009).", "limits": "There is no silicon channel, gate metal or fixed charge, and the layer was put at the interface by hand. The potentials have no explicit long-range electrostatics. PET-MAD's energies favour large dipoles more than r²SCAN's do, so it probably exaggerates differences between layers. The slab's free faces can set its gap. The melt's height is fixed by an assumed volume for each oxide, which the added thickness mostly repeats.", "note": "This is one small glass. Its step scatters from glass to glass by 0.6 to 1.2 V, depending on the layer, so only the mean of many is a prediction. A state's shares are as our DFT code divides it among the atoms, and another division would give other shares.", "caution": "Some of these results are doubtful; see the notes after them.", "zero_of_the_shifts": "The blank only adds HfO₂ to HfO₂, which should shift nothing, yet its vacuum step lies 0.26 ± 0.05 V from that of the stack with no layer, for an unknown cause. So the zero of these shifts is unsure by about that much, and those from the blank were mostly more negative than the measured ones.", "threshold_shift_of_all_cells_V": {"mean": -0.68, "standard_error": 0.082, "cells": 128, "mean_from_the_stack_with_no_layer": -0.415}, "r2SCAN": {"vacuum_step_hafnia_less_silica_eV": -0.442, "slab_gap_eV": 4.447, "highest_filled_state_shares": {"Si": 0.0, "O": 0.95, "Hf": 0.04, "Dy": 0.0, "Ca": 0.01}, "lowest_empty_state_shares": {"Si": 0.18, "O": 0.7, "Hf": 0.04, "Dy": 0.04, "Ca": 0.03}, "threshold_shift_V": -1.96, "largest_force_left_eV_per_angstrom": 0.062, "dopants": {"Ca": {"effective_coordination_number": 5.01, "oxygen_bond_angstrom": 2.344, "share_of_its_oxygens_on_Si": 0.5, "share_of_its_oxygens_on_Hf": 0.55}, "Dy": {"effective_coordination_number": 4.92, "oxygen_bond_angstrom": 2.242, "share_of_its_oxygens_on_Si": 0.65, "share_of_its_oxygens_on_Hf": 0.47}}, "Si_O_Si_bridges": 41, "oxygens_on_one_Si": 14, "O_O_bonds": 0}, "structure_from_the_learned_potentials": {"cell_angstrom": [10.5, 10.5, 28.0], "elements": "Si O O O O O Si Si Si O O Si O O O O Si O Si O O Si Si O O O Si O O Si O O Si Si O Si O Si O O Si Si Si O O O O O Si O O O O O O O O O Si O O O Si O Si O Si O O O Si O Hf Hf Hf O O O O O O O O O O O O Hf Hf Hf O O Hf Hf Hf O Hf Hf O Hf Hf O O O O O Hf O O O Hf Hf O Hf O O O Hf O Hf O O O O O O O O Hf O O O O O O Hf Hf Hf O Hf O O O O Dy Ca Ca Dy O O O Ca Dy O O O Dy O O O O Ca", "tags": "111000101110100101011000000101000111100011001001010100101011011010010101222211222112211111121122212121211122111121112212211112222212212122211122111111111111111111", "positions_angstrom": [[0.24, 8.205, 13.239], [9.046, 5.395, 9.641], [3.913, 10.332, 9.196], [1.648, 9.165, 5.382], [3.771, 7.743, 5.004], [7.476, 1.032, 5.645], [2.786, 2.294, 13.206], [8.667, 5.42, 8.058], [8.593, 6.778, 14.045], [1.488, 1.467, 13.735], [7.05, 3.476, 10.462], [5.131, 8.196, 5.791], [10.473, 8.486, 11.615], [7.151, 5.95, 7.938], [3.136, 3.356, 6.947], [6.168, 7.589, 11.868], [9.757, 3.975, 6.036], [1.188, 9.343, 13.861], [4.71, 3.02, 6.919], [4.181, 1.655, 13.728], [2.053, 4.065, 9.278], [0.182, 9.459, 5.998], [2.316, 7.725, 5.7], [6.136, 0.165, 7.667], [9.752, 8.157, 5.66], [8.655, 4.036, 7.224], [6.038, 0.501, 6.107], [1.836, 9.929, 10.816], [9.465, 2.635, 5.23], [2.857, 3.952, 10.757], [4.958, 1.707, 5.981], [1.26, 6.576, 5.281], [10.224, 6.617, 5.846], [3.262, 9.345, 10.321], [2.638, 3.767, 13.909], [5.654, 2.872, 9.995], [7.75, 2.051, 17.211], [5.891, 5.716, 6.949], [1.317, 1.88, 8.249], [0.708, 3.971, 6.753], [5.536, 0.068, 9.171], [5.854, 6.927, 13.337], [0.189, 0.71, 8.408], [9.818, 6.382, 7.417], [9.873, 0.392, 12.342], [0.458, 9.828, 7.574], [9.933, 0.17, 5.282], [5.774, 1.266, 10.26], [9.016, 1.282, 5.998], [2.555, 2.555, 11.596], [6.062, 6.858, 5.775], [10.185, 0.345, 9.883], [9.345, 1.273, 7.619], [4.539, 5.926, 7.841], [3.415, 7.829, 9.633], [2.402, 7.455, 7.31], [2.345, 5.261, 11.5], [9.585, 5.311, 5.107], [0.231, 10.091, 11.228], [4.487, 3.854, 10.609], [4.741, 8.423, 7.362], [4.214, 9.355, 11.65], [1.07, 0.251, 14.716], [5.104, 2.772, 8.464], [5.85, 9.177, 11.575], [5.697, 9.625, 5.284], [1.774, 3.389, 7.818], [7.039, 7.106, 14.449], [5.662, 4.224, 6.349], [8.603, 6.186, 12.543], [3.788, 7.325, 8.117], [6.265, 9.346, 9.999], [4.347, 4.393, 22.556], [7.848, 9.646, 22.574], [6.097, 1.729, 21.459], [7.847, 0.614, 21.182], [9.595, 7.461, 19.312], [4.4, 9.896, 17.219], [6.099, 8.351, 22.944], [4.348, 3.14, 20.971], [7.851, 8.395, 20.989], [5.954, 4.401, 18.699], [4.163, 7.086, 17.276], [6.095, 5.54, 22.989], [6.094, 0.294, 22.995], [4.408, 1.933, 17.309], [6.046, 9.662, 19.069], [3.887, 5.323, 14.227], [4.38, 8.445, 18.783], [2.411, 6.084, 17.378], [4.511, 7.417, 14.083], [4.347, 0.613, 21.174], [9.487, 5.97, 17.466], [0.846, 3.419, 18.732], [4.347, 9.647, 22.571], [0.847, 0.614, 21.175], [0.847, 4.394, 22.562], [7.808, 3.453, 18.736], [4.35, 8.393, 20.988], [6.176, 0.581, 17.645], [7.846, 4.393, 22.56], [10.341, 4.033, 12.606], [2.597, 0.297, 22.992], [8.023, 4.654, 17.148], [6.079, 7.196, 19.32], [9.365, 5.958, 15.207], [2.599, 6.983, 21.469], [9.594, 3.101, 22.935], [9.603, 2.025, 19.198], [9.272, 8.319, 13.992], [4.407, 3.221, 18.88], [0.951, 8.48, 18.938], [9.6, 8.353, 22.945], [7.702, 8.412, 18.884], [2.287, 0.074, 15.761], [7.652, 2.126, 13.69], [7.848, 5.868, 21.176], [9.596, 1.732, 21.463], [5.044, 4.492, 15.518], [9.599, 6.984, 21.47], [2.599, 5.542, 22.989], [2.553, 7.149, 19.313], [0.493, 10.149, 18.012], [7.958, 7.323, 17.273], [0.951, 2.055, 17.27], [2.598, 3.102, 22.927], [0.843, 3.141, 20.978], [9.598, 0.296, 22.996], [2.597, 1.73, 21.458], [7.847, 3.141, 20.974], [2.755, 4.43, 18.53], [9.597, 5.542, 22.99], [0.849, 5.866, 21.175], [0.659, 4.713, 16.992], [0.848, 8.392, 20.988], [9.613, 0.964, 17.414], [0.847, 9.648, 22.57], [6.098, 6.984, 21.468], [6.096, 3.099, 22.928], [2.625, 0.638, 17.698], [6.13, 1.913, 19.316], [9.642, 4.604, 19.062], [4.349, 5.866, 21.171], [2.597, 8.354, 22.942], [8.147, 0.081, 14.058], [7.072, 5.639, 10.904], [4.362, 9.778, 14.833], [5.926, 2.484, 14.87], [2.408, 5.941, 15.376], [10.081, 0.485, 15.363], [2.578, 1.976, 19.328], [6.161, 5.949, 17.013], [0.631, 4.746, 14.558], [0.79, 7.293, 17.328], [6.531, 9.947, 12.77], [5.578, 5.384, 12.937], [0.117, 5.691, 11.354], [0.755, 6.7, 13.293], [6.337, 0.399, 15.549], [8.163, 10.087, 17.792], [2.699, 9.656, 19.064], [8.836, 2.534, 11.855]]}, "structure_after_r2SCAN": {"cell_angstrom": [10.5, 10.5, 28.0], "elements": "Si O O O O O Si Si Si O O Si O O O O Si O Si O O Si Si O O O Si O O Si O O Si Si O Si O Si O O Si Si Si O O O O O Si O O O O O O O O O Si O O O Si O Si O Si O O O Si O Hf Hf Hf O O O O O O O O O O O O Hf Hf Hf O O Hf Hf Hf O Hf Hf O Hf Hf O O O O O Hf O O O Hf Hf O Hf O O O Hf O Hf O O O O O O O O Hf O O O O O O Hf Hf Hf O Hf O O O O Dy Ca Ca Dy O O O Ca Dy O O O Dy O O O O Ca", "tags": "111000101110100101011000000101000111100011001001010100101011011010010101222211222112211111121122212121211122111121112212211112222212212122211122111111111111111111", "positions_angstrom": [[0.145, 7.946, 13.01], [9.054, 5.312, 9.602], [3.858, 10.259, 9.164], [1.648, 9.165, 5.382], [3.771, 7.743, 5.004], [7.476, 1.032, 5.645], [2.744, 1.984, 13.019], [8.667, 5.42, 8.058], [8.532, 6.526, 13.846], [1.442, 1.096, 13.383], [7.125, 3.301, 10.358], [5.131, 8.196, 5.791], [10.4, 8.289, 11.395], [7.151, 5.95, 7.938], [3.136, 3.356, 6.947], [6.111, 7.389, 11.672], [9.757, 3.975, 6.036], [1.14, 9.032, 13.634], [4.71, 3.02, 6.919], [4.147, 1.346, 13.498], [2.056, 4.076, 9.303], [0.182, 9.459, 5.998], [2.316, 7.725, 5.7], [6.136, 0.165, 7.667], [9.752, 8.157, 5.66], [8.655, 4.036, 7.224], [6.038, 0.501, 6.107], [1.779, 9.808, 10.78], [9.465, 2.635, 5.23], [2.931, 3.79, 10.74], [4.958, 1.707, 5.981], [1.26, 6.576, 5.281], [10.224, 6.617, 5.846], [3.214, 9.273, 10.302], [2.542, 3.383, 13.817], [5.697, 2.745, 9.967], [7.71, 1.755, 16.896], [5.891, 5.716, 6.949], [1.317, 1.88, 8.249], [0.708, 3.971, 6.753], [5.485, -0.028, 9.134], [5.785, 6.686, 13.129], [0.189, 0.71, 8.408], [9.818, 6.382, 7.417], [9.733, 0.113, 12.27], [0.458, 9.828, 7.574], [9.933, 0.17, 5.282], [5.744, 1.146, 10.228], [9.016, 1.282, 5.998], [2.581, 2.337, 11.408], [6.062, 6.858, 5.775], [10.185, 0.332, 9.87], [9.345, 1.273, 7.619], [4.539, 5.926, 7.841], [3.387, 7.757, 9.63], [2.402, 7.455, 7.31], [2.545, 5.03, 11.676], [9.585, 5.311, 5.107], [0.156, 9.92, 11.152], [4.552, 3.716, 10.614], [4.741, 8.423, 7.362], [4.194, 9.247, 11.599], [1.026, -0.048, 14.447], [5.104, 2.772, 8.464], [5.816, 8.98, 11.455], [5.697, 9.625, 5.284], [1.774, 3.389, 7.818], [6.972, 6.834, 14.239], [5.662, 4.224, 6.349], [8.594, 5.929, 12.351], [3.788, 7.325, 8.117], [6.203, 9.21, 9.884], [4.3, 4.084, 22.224], [7.801, 9.336, 22.242], [6.05, 1.419, 21.127], [7.8, 0.304, 20.85], [9.546, 7.145, 18.975], [4.338, 9.626, 16.95], [6.052, 8.042, 22.611], [4.302, 2.83, 20.639], [7.804, 8.085, 20.657], [5.9, 4.1, 18.344], [4.118, 6.809, 16.945], [6.048, 5.231, 22.657], [6.047, -0.015, 22.663], [4.394, 1.672, 16.957], [6.002, 9.352, 18.769], [3.737, 5.056, 13.787], [4.334, 8.14, 18.467], [2.382, 5.802, 17.044], [4.42, 7.17, 13.81], [4.3, 0.303, 20.842], [9.432, 5.693, 17.19], [0.81, 3.138, 18.422], [4.3, 9.338, 22.239], [0.8, 0.304, 20.843], [0.8, 4.085, 22.229], [7.758, 3.158, 18.415], [4.303, 8.083, 20.656], [6.133, 0.277, 17.37], [7.799, 4.083, 22.228], [10.362, 3.748, 12.372], [2.55, -0.012, 22.66], [7.975, 4.367, 16.842], [6.033, 6.887, 18.986], [9.314, 5.685, 14.972], [2.552, 6.673, 21.136], [9.547, 2.792, 22.602], [9.559, 1.726, 18.898], [9.199, 8.063, 13.79], [4.36, 2.934, 18.549], [0.906, 8.174, 18.611], [9.553, 8.044, 22.613], [7.65, 8.105, 18.559], [2.254, -0.189, 15.473], [7.591, 1.887, 13.56], [7.801, 5.559, 20.844], [9.55, 1.422, 21.131], [4.926, 4.254, 15.119], [9.552, 6.675, 21.137], [2.552, 5.232, 22.657], [2.503, 6.839, 18.977], [0.465, 9.865, 17.72], [7.9, 7.033, 16.943], [0.896, 1.783, 16.966], [2.552, 2.792, 22.595], [0.796, 2.831, 20.645], [9.552, -0.013, 22.664], [2.55, 1.421, 21.126], [7.8, 2.832, 20.642], [2.718, 4.136, 18.19], [9.55, 5.232, 22.657], [0.802, 5.556, 20.843], [0.616, 4.437, 16.702], [0.801, 8.082, 20.655], [9.576, 0.673, 17.145], [0.8, 9.338, 22.238], [6.051, 6.674, 21.136], [6.049, 2.79, 22.596], [2.577, 0.333, 17.413], [6.078, 1.62, 18.997], [9.592, 4.302, 18.76], [4.302, 5.557, 20.838], [2.55, 8.044, 22.609], [8.07, -0.157, 13.972], [7.052, 5.46, 10.785], [4.314, 9.523, 14.549], [5.818, 2.234, 14.706], [2.345, 5.674, 15.036], [10.061, 0.203, 15.116], [2.545, 1.681, 18.998], [6.099, 5.652, 16.647], [0.581, 4.463, 14.377], [0.756, 7.007, 16.994], [6.529, 9.708, 12.639], [5.562, 5.164, 12.667], [0.14, 5.418, 11.21], [0.674, 6.448, 13.07], [6.252, 0.099, 15.304], [8.123, 9.788, 17.483], [2.646, 9.344, 18.764], [8.791, 2.276, 11.757]]}, "notes_on_the_results": {"known_limit": "Where our DFT code holds a lanthanide's 4f shell in the core, it uses pslibrary's PAW files with an added f projector. That projector was set by agreement with VASP, so a repeat in VASP isn't wholly independent. "}, "run_times": ["melt and quench of 2 cells with the learned potential PET-MAD, 64 runs (162 atoms): 2,986 to 5,353 s each on 4 vCPUs (AMD EPYC, Intel Xeon).", "r²SCAN relaxation in our DFT code, 128 runs (162 atoms): 137 to 1,012 s each on 16 vCPUs (AMD EPYC, Intel Xeon).", "HSE06 single point in our DFT code, 4 runs (162 atoms): 480 to 729 s each on 16 vCPUs (AMD EPYC)."]}